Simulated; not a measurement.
{"formula": "PdSnS", "space_group": "Pca2_1", "property": "Seebeck coefficient against doping and temperature", "of": {"carriers": "holes"}, "method": {"name": "Boltzmann equation at a constant relaxation time, on r²SCAN's bands with spin–orbit coupling", "program": "The DFT code and BoltzTraP2 26.3.1", "known_error": "In our tests on 18 doped crystals with gaps under 1 eV in r²SCAN, it missed 76 measured coefficients by 24 μV/K in the median, and nine in ten by under 100."}, "notes": ["BoltzTraP2 interpolated the bands from 550 k-points that symmetry leaves distinct, and misses further points near the edges by about 2 meV.", "The undoped values hang on the gap, and the coefficient above all on the assumption that electrons and holes have the same relaxation time.", "Each mass is that of one parabolic band with as many holes and the same conductivity or Seebeck coefficient. Those are of the holes alone, and count the undoped crystal's own among them.", "The values without an axis are for grains of all orientations side by side.", "While one sign of carrier conducts, the coefficient depends on how the relaxation time changes with energy, and not on its length. The second set of values has scattering in proportion to the density of states, which in doped crystals missed measurements by more, nearly always falling short, and sometimes had the wrong sign.", "The highest power factor is sought among the dopings of 10¹⁷ to 10²¹ per cm³ that give the coefficient the carriers' own sign, and leave the Fermi level within 0.5 eV of the gap.", "Doping only moves the Fermi level in the static crystal's bands, which is crude at 10²¹ per cm³. Phonon drag and polarons are left out, and whether the crystal can be so doped or so heated isn't calculated."], "caution": "Some of these results are doubtful; see the notes after them.", "structure": {"cell": {"a": 6.181, "b": 6.186, "c": 6.15}, "sites": [["Pd", "4a", 0.0062, 0.2346, 0], ["Sn", "4a", 0.1128, 0.6354, 0.1096], ["S", "4a", 0.1228, 0.1299, 0.3764]], "relaxed_in": "r²SCAN", "starting_structure": "a calculated one from the Open Quantum Materials Database"}, "values": {"net_doping_per_cm3": [1e+18, 1e+19, 1e+20, 1e+21], "seebeck_coefficient_microvolt_per_K": {"300 K": [122, 352, 191, 61], "600 K": [-72, 14, 246, 104], "900 K": [-62, -44, 114, 132]}, "seebeck_coefficient_with_scattering_by_density_of_states_microvolt_per_K": {"300 K": [-214, 197, 101, 43], "600 K": [-152, -141, 87, 69], "900 K": [-112, -110, -54, 79]}, "seebeck_coefficient_by_axis_microvolt_per_K": {"a": {"300 K": [-51, 322, 176, 67], "600 K": [-182, -122, 212, 124], "900 K": [-148, -136, 18, 159]}, "b": {"300 K": [307, 362, 194, 59], "600 K": [80, 165, 261, 97], "900 K": [57, 75, 193, 120]}, "c": {"300 K": [-12, 348, 193, 62], "600 K": [-148, -77, 231, 111], "900 K": [-123, -109, 52, 142]}}, "conductivity_over_relaxation_time_1e18_per_ohm_m_s": {"300 K": [0.12, 0.53, 4.9, 40], "600 K": [1.9, 1.8, 4.6, 37], "900 K": [6.3, 6.2, 6.7, 34]}, "conductivity_over_relaxation_time_by_axis_1e18_per_ohm_m_s": {"a": {"300 K": [0.084, 0.28, 2.4, 17], "600 K": [1.6, 1.4, 2.2, 17], "900 K": [5.1, 4.9, 4.2, 17]}, "b": {"300 K": [0.16, 0.92, 8.7, 73], "600 K": [2.2, 2.3, 8.0, 66], "900 K": [7.1, 7.2, 9.9, 57]}, "c": {"300 K": [0.11, 0.39, 3.6, 30], "600 K": [2.0, 1.8, 3.5, 28], "900 K": [6.6, 6.4, 6.0, 27]}}, "undoped_seebeck_coefficient_microvolt_per_K": {"300 K": -156, "600 K": -82, "900 K": -64}, "undoped_seebeck_coefficient_with_scattering_by_density_of_states_microvolt_per_K": {"300 K": -280, "600 K": -153, "900 K": -112}, "undoped_seebeck_coefficient_by_axis_microvolt_per_K": {"a": {"300 K": -272, "600 K": -187, "900 K": -149}, "b": {"300 K": 45, "600 K": 70, "900 K": 54}, "c": {"300 K": -251, "600 K": -155, "900 K": -124}}, "undoped_conductivity_over_relaxation_time_1e18_per_ohm_m_s": {"300 K": 0.13, "600 K": 2.0, "900 K": 6.3}, "undoped_conductivity_over_relaxation_time_by_axis_1e18_per_ohm_m_s": {"a": {"300 K": 0.11, "600 K": 1.6, "900 K": 5.1}, "b": {"300 K": 0.13, "600 K": 2.1, "900 K": 7.1}, "c": {"300 K": 0.14, "600 K": 2.1, "900 K": 6.7}}, "undoped_carriers_of_each_sign_per_cm3": {"300 K": 6.4e+17, "600 K": 1.4e+19, "900 K": 5.6e+19}, "fermi_level_below_the_valence_band_top_eV": {"300 K": [-0.08, -0.03, 0.04, 0.18], "600 K": [-0.12, -0.1, -0.01, 0.17], "900 K": [-0.13, -0.13, -0.07, 0.14]}, "conductivity_mass_in_electron_masses": {"300 K": [0.54, 0.54, 0.58, 0.71], "600 K": [0.64, 0.64, 0.65, 0.75], "900 K": [0.73, 0.73, 0.74, 0.84]}, "seebeck_mass_in_electron_masses": {"300 K": [1.6, 1.7, 1.9, 2.1], "600 K": [1.9, 1.9, 2.0, 1.9], "900 K": [1.9, 1.9, 1.9, 1.8]}, "highest_power_factor_over_relaxation_time_1e10_W_per_m_K2_s": {"300 K": 20, "600 K": 47, "900 K": 61}, "doping_at_that_power_factor_per_cm3": {"300 K": 3e+20, "600 K": 5e+20, "900 K": 8e+20}, "seebeck_coefficient_at_that_power_factor_microvolt_per_K": {"300 K": 129, "600 K": 152, "900 K": 148}, "gap_of_these_bands_eV": 0.16}, "ground_state": {"method": "r²SCAN", "program": "dft", "energy_above_hull_meV_per_atom": 0, "magnetic_order": "none"}, "notes_on_the_results": {"notes": ["The undoped crystal's own electrons and holes change the coefficient by 10 μV/K or more up to 10¹⁹ per cm³ at 300 K, up to 10²⁰ at 600 K and up to 10²⁰ at 900 K, and the second set's often at heavier doping and lower temperature too. Those values, of which some even have their sign reversed, hang on the gap, and on giving electrons and holes the same relaxation time. r²SCAN usually makes a gap too narrow. HSE06 gives these bands a gap of 0.33 eV.", "The bands have a gap of 0.16 eV, against a gap of 0.18 eV without spin–orbit coupling.", "Within 0.3 eV of their top, the valence bands have maxima at a point near k = (0.35, 0.33, 0) (4 valleys, in one spin–orbit branch), at a point near k = (0.37, 0.35, 0) (4 valleys, in one spin–orbit branch, 0.05 eV lower), at a point near k = (0, 0.27, 0) (2 valleys, in one spin–orbit branch, 0.07 eV lower), at the zone-boundary point k = (0.5, 0.5, 0) (one valley, 0.15 eV lower) and further off at other points. Here k is in the reciprocal axes of the conventional cell. Valleys with a barrier of under 15 meV between them count as one. Where the coupling parts the spins, a valley that is named for a point may lie beside it.", "The remaining notes are on the crystal's structure and ground state.", "In r²SCAN, a gap as narrow as this crystal's is often half the real one, or less."]}, "run_times": {"this_property": ["r²SCAN+SOC single point with band energies, 5 runs (12 atoms, 96 k-points): from 29 s (bands at 40 k-points) to 95 s (bands at 195 k-points) on 16 vCPUs (AMD EPYC), summing to 5.1 min.", "BoltzTraP2, band interpolation and Boltzmann transport (12 atoms, 24 bands, 550 irreducible k-points): 19 s on 4 vCPUs (AMD EPYC).", "BoltzTraP2, band interpolation and search for valleys (12 atoms, 24 bands, 550 irreducible k-points): 14 s on 4 vCPUs (AMD EPYC).", "Together these used 84 vCPU-minutes."]}}